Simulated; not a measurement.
{"formula": "Na2SrAg2Sb2", "space_group": "R-3m", "property": "band gap", "method": {"name": "HSE06, without phonons or spin–orbit coupling, but for the values that name the coupling", "program": "dft", "known_error": "In our tests on 80 compounds of Cu or Ag, HSE06 missed the measured gap by 0.35 eV on average, and was usually too narrow."}, "notes": ["The change that spin–orbit coupling makes to the gap is from HSE06 made self-consistent with it.", "Coordinates of k are in the reciprocal axes of the conventional cell."], "values": {"band_gap_eV": 0.39, "gap_type": "indirect", "valence_top_at": "zone-boundary point k = (0, 0, 1.5)", "conduction_bottom_at": "zone-boundary point k = (0, 0.5, 1)", "least_direct_gap_eV": 0.67, "least_direct_gap_at": "Γ", "band_gap_with_spin_orbit_eV": 0.21, "least_direct_gap_with_spin_orbit_eV": 0.5}, "structure": {"cell": {"a": 4.822, "c": 27.226}, "sites": [["Na", "6c", 0, 0, 0.136], ["Sr", "3a", 0, 0, 0], ["Ag", "6c", 0, 0, 0.4124], ["Sb", "6c", 0, 0, 0.2556]], "relaxed_in": "r²SCAN+rVV10", "starting_structure": "a calculated one from the Alexandria database"}, "ground_state": {"method": "r²SCAN+rVV10", "program": "dft", "energy_above_hull_meV_per_atom": 13, "band_gap_eV": 0.16, "band_gap_with_spin_orbit_eV": 0.0, "magnetic_order": "none"}, "run_times": {"this_property": ["HSE06 single point with band energies, 2 runs (7 atoms, 100 k-points): 15 s (bands at 1 k-point) and 30 s (bands at 3 k-points) on 16 vCPUs (Intel Xeon).", "HSE06+SOC single point with band energies, 2 runs (7 atoms, 100 k-points): 3.6 min (bands at 1 k-point) and 5.2 min (bands at 3 k-points) on 16 vCPUs (Intel Xeon).", "Together these used 2.5 vCPU-hours."]}}